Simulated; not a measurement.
{"step": "cyclo[CH2CH2CHCHCH]* → CpH* + H*", "abbreviations": {"CpH": "cyclopentadiene, C5H6"}, "face": "Rh(100)", "about": "Part of a network of reactions for the thermal atomic layer deposition of Rh on itself. The slab was cut from the crystal at rev-vdW-DF2's lattice (a = 3.811 Å), and is 7.6 Å thick, with its lowest 60% of atoms held. In rev-vdW-DF2 its surface energy is 14% above that of the lowest face that was tried, (111). In rev-vdW-DF2's tests of this slab with Cl, CO and an adatom, a finer k-mesh than the energies' moved an energy of adsorption by up to 0.01 eV (0.6%), a wider cell (where the site was the same) by 0.007 eV (0.4%), and more held layers by 0.02 eV (1.1%), where the percentages are of those energies' mean size.", "method": "Plane-wave PAW DFT in our DFT code. rev-vdW-DF2 made the structures and vibrations, from starts that learned potentials proposed, and r²SCAN+rVV10, optB88-vdW and RPBE are single points on those structures. optB88-vdW is close kin to rev-vdW-DF2, so their agreement shows little, and RPBE has no dispersion, so it binds large fragments too weakly. A star marks what is adsorbed. Each fragment is alone in its cell on a clean face, where a film that grows is crowded and rough. Energies are electronic, with no zero-point energy unless they say so. The slab is Rh80, with its lowest 48 atoms held, in a cell of 1.16 nm² by 25 Å, with a dipole correction. Its k-mesh is 2×2 shifted for structures and 3×3 for energies, which are extrapolated from a Gaussian smearing of 0.2 eV. Each energy had a search for lower electronic states. rev-vdW-DF2's also tested for a magnet, and the other methods have spin only where it found one. Wavenumbers are with the slab held still, so by the reduced mass the stretch of a bond to one of its atoms is too low, by up to about half where that atom is much the lighter. Reactants and products are each at their lowest found, and apart, from runs that aren't among those timed here. Atoms count as bonded within 1.22 times the sum of their covalent radii plus 0.1 Å, and hollows of different stacking aren't told apart.", "search": "The learned potential PET-MAD began 18 scans and 40 guesses with the bonds half made, and refined the lowest, which it also tried at 24 other places. Another learned potential climbed from 32 copies of the lowest tops. DFT tried 3 of the lowest paths, and a lower one may exist. Moves between sites and conformers are taken to be faster than the step. One calculator jumped between all these structures, which is the likely cause of any warning on its trajectory's energy.", "known_errors": ["Against 15 barriers of small molecules on Ru, Rh, Ir and NiAl, derived from measurements (three are those of functionals that match molecular beams, one of them RPBE), the mean absolute error was 0.41 eV (46% of the mean size) in rev-vdW-DF2, 0.50 (55%) in r²SCAN+rVV10, 0.35 (39%) in optB88-vdW and 0.16 (18%) in RPBE. On average rev-vdW-DF2 put the 7 from the gas 0.56 eV (77%) too low, the 5 splittings on the surface 0.29 eV (31%) too low and the 3 recombinations 0.28 eV (22%) too high. In rev-vdW-DF2, 29 differences between them of over 0.2 eV (0.87 on average) were 58% off, and 86% had the right sign. So rev-vdW-DF2 missed our pass mark (0.2 eV and 25%, with differences under 50% off and 85% right in sign). RPBE met it. Trends between faces are barely tested. No measured case had a halogen, a precursor or a large ligand, or was on Mo or a silicide.", "A random 162 steps were searched again on PET-MAD alone, about three times as hard and from another seed. In rev-vdW-DF2 its top was over 0.1 eV lower (about 14% of a typical barrier) in 24, and that much higher in 11. Only 10 of the lower ones were converged saddles that lead to the products, and those were at most 0.5 eV lower.", "As a test of the program alone, VASP made r²SCAN+rVV10 single points on the same structures for 1099 steps of smaller fragments without spin. Its barriers differed from our DFT code's by a mean 0.004 eV (0.6% of their mean size), and by at most 0.03."], "outcome": "The top is a saddle that was converged on DFT's forces, with a negative curvature along its mode. DFT relaxations from its two sides gave the structures before and after it. Those could stop at 0.05 eV/Å, so either may be a shelf and no true minimum.", "top_above_the_reactants_eV": {"rev-vdW-DF2": 0.2, "r²SCAN+rVV10": 0.15, "optB88-vdW": 0.32, "RPBE": 0.35, "range": "0.20 eV, 78% of their mean size (0.17 eV without RPBE)"}, "reaction_energy_eV": {"rev-vdW-DF2": -0.53, "r²SCAN+rVV10": -0.62, "optB88-vdW": -0.44, "RPBE": -0.33, "range": "0.29 eV, 60% of their mean size (0.18 eV without RPBE)", "signs": "agree"}, "rates": {"about": "By transition-state theory, at kT/h over the highest in free energy of the top and the two sides, with no tunnelling, diffusion or count of equivalent paths. Where two fragments meet, a constant is per site, and is to be multiplied by both coverages. The adsorbate's atoms vibrate harmonically on a rigid slab, with imaginary modes and those under 50 cm⁻¹ raised to that, which understates the entropy of what is loosely bound.", "°C": [200, 300, 400], "forward": {"rev-vdW-DF2_zero_point_change_to_the_top_eV": -0.13, "rev-vdW-DF2_prefactor_over_the_top_at_300_°C_per_s": "1.9e+12", "log10_rate_constant_per_s": {"rev-vdW-DF2": [11.5, 11.6, 11.8], "r²SCAN+rVV10": [12.0, 12.1, 12.2], "optB88-vdW": [10.2, 10.6, 10.9], "RPBE": [9.9, 10.4, 10.7], "range": [2.1, 1.7, 1.5], "range_without_RPBE": [1.8, 1.5, 1.3]}}, "backward": {"rev-vdW-DF2_zero_point_change_to_the_top_eV": 0.01, "rev-vdW-DF2_prefactor_over_the_top_at_300_°C_per_s": "4.2e+12", "log10_rate_constant_per_s": {"rev-vdW-DF2": [4.7, 6.1, 7.1], "r²SCAN+rVV10": [4.3, 5.7, 6.8], "optB88-vdW": [4.3, 5.8, 6.8], "RPBE": [5.2, 6.5, 7.4], "range": [0.9, 0.8, 0.6], "range_without_RPBE": [0.4, 0.4, 0.3]}}}, "in_rev-vdW-DF2": {"apart": {"cyclo[CH2CH2CHCHCH]*": "C to 1 Rh (×3)", "CpH*": "C to 1 Rh (×4); H to 1 Rh", "H*": "H to 2 Rh"}, "along_the_path": {"before": {"eV_against_the_top_on_the_structures_mesh": -0.03, "parting_C5–H6_Å": 1.21, "bonded": "C to 2 Rh; C to 1 Rh (×3); H to 1 Rh"}, "top": {"eV_against_the_top_on_the_structures_mesh": 0.0, "parting_C5–H6_Å": 1.4, "bonded": "C to 2 Rh; C to 1 Rh (×3); H to 1 Rh"}, "after": {"eV_against_the_top_on_the_structures_mesh": -0.48, "parting_C5–H6_Å": 2.71, "bonded": "C to 2 Rh (×2); C to 1 Rh (×2); H to 3 Rh"}}, "at_the_top": {"bonds_to_the_slab_Å": {"C1–Rh(s)": [2.25, 2.41], "C3–Rh(s)": [2.17], "C5–Rh(s)": [2.24], "H6–Rh(s)": [1.73], "C11–Rh(s)": [2.11]}, "own_bonds_Å": {"C1–C3": 1.48, "C3–C5": 1.48, "C5–H6": 1.4, "C5–C8": 1.53, "C1–C11": 1.45, "C8–C11": 1.52}, "bader_charge_e": -0.13, "bader_charges_e": {"C1": -0.15, "C3": -0.12, "C5": -0.07, "C8": 0.05, "C11": -0.08}, "work_function_eV": {"clean": 5.37, "with_it": 4.45}, "d_band_centre_of_the_bonded_atoms_when_clean_eV": -1.69, "largest_move_of_a_slab_atom_Å": 0.19, "wavenumbers_cm-1": "590i 90 120 174 246 301 387 435 552 623 705 739 788 841 872 902 907 940 947 1010 1024 1094 1134 1189 1210 1248 1282 1318 1400 1553 2760 2889 2941 2942 3044 3057", "structure_Å": "C1 0.00 0.00 1.84; H2 0.50 -0.97 2.09; C3 -1.47 0.13 1.91; H4 -2.08 -0.71 2.26; C5 -1.79 1.50 2.37; H6 -2.18 2.45 1.41; H7 -2.67 1.63 3.01; C8 -0.47 2.13 2.84; H9 -0.42 2.04 3.95; H10 -0.38 3.20 2.60; C11 0.60 1.26 2.22; H12 1.62 1.30 2.62; Rh(s) 0.60 -1.49 0.04; Rh(s) 0.64 1.29 0.12; Rh(s) -2.16 1.23 0.18"}}, "run_times": ["a search for a fragment's poses with the learned potential PET-MAD (92 atoms): 907 s on 16 vCPUs (Intel Xeon).", "a search for a step's saddles with the learned potential PET-MAD (92 atoms): 1,420 s on 16 vCPUs (Intel Xeon).", "rev-vdW-DF2 search for a saddle and its ends in our DFT code, with the learned potential PET-MAD choosing the steps (92 atoms): 876 s on 16 vCPUs (AMD EPYC).", "rev-vdW-DF2 relaxation of a slab in our DFT code (80 atoms): 67 s on 16 vCPUs (Intel Xeon).", "rev-vdW-DF2 single point on a slab in our DFT code, with a search for lower electronic states, 3 runs (80 to 92 atoms): 36 to 567 s each on 16 vCPUs (AMD EPYC).", "r²SCAN+rVV10 single point on a slab in our DFT code, with a search for lower electronic states, 2 runs (80 to 92 atoms): 157 to 250 s each on 16 vCPUs (AMD EPYC).", "optB88-vdW single point on a slab in our DFT code, with a search for lower electronic states, 2 runs (80 to 92 atoms): 129 to 157 s each on 16 vCPUs (Intel Xeon).", "RPBE single point on a slab in our DFT code, with a search for lower electronic states, 2 runs (80 to 92 atoms): 52 to 153 s each on 16 vCPUs (AMD EPYC, Intel Xeon).", "searches for saddles and their ends with a learned potential, and not DFT (92 atoms): 17 s on one shared H100.", "rev-vdW-DF2 force constants of an adsorbate by finite differences in our DFT code, 2 runs (92 atoms): 1,109 to 1,505 s each on 16 vCPUs (AMD EPYC, Intel Xeon)."]}